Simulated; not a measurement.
{"formula": "BiAuS2", "space_group": "P1", "property": "electric field gradients and quadrupole couplings", "method": {"name": "r²SCAN+rVV10", "program": "dft", "known_error": "These runs use's own PAW data, which differ from the ground state's."}, "notes": ["Spin–orbit coupling is left out, which can move the gradients at and beside Bi and Au. In our tests it moved some heavy elements' by next to nothing, and Bi's in Bi₂Se₃ by over half.", "The remaining notes are on the crystal's structure and ground state.", "Without spin–orbit coupling, the gap in r²SCAN+rVV10 of a compound of Pb, Bi or Po can be far wider than the real one, as it is in PbTe and Bi₂Te₃.", "With spin–orbit coupling a gap in r²SCAN+rVV10 is usually too narrow, so it needn't be nearer the real one than the gap without."], "caution": "Some of these results are doubtful; see the notes after them.", "values": {"sites": {"Bi1": {"Vzz_1e21_V_per_m2": 42.0, "asymmetry": 0.86, "Vzz_axis": "at 78° to its shortest bond (to S)", "isotope": "209Bi", "quadrupole_coupling_size_MHz": 428, "highest_NQR_line_MHz": 66.9}, "Bi2": {"Vzz_1e21_V_per_m2": -37.7, "asymmetry": 0.35, "Vzz_axis": "at 51° to its shortest bond (to S)", "isotope": "209Bi", "quadrupole_coupling_size_MHz": 384, "highest_NQR_line_MHz": 63.5}, "Au1": {"Vzz_1e21_V_per_m2": -45.6, "asymmetry": 0.38, "isotope": "197Au", "quadrupole_coupling_size_MHz": 604, "highest_NQR_line_MHz": 309}, "Au2": {"Vzz_1e21_V_per_m2": -42.7, "asymmetry": 0.19, "isotope": "197Au", "quadrupole_coupling_size_MHz": 565, "highest_NQR_line_MHz": 284}, "S1": {"Vzz_1e21_V_per_m2": -6.03, "asymmetry": 0.62, "isotope": "33S", "quadrupole_coupling_size_MHz": 10.1, "highest_NQR_line_MHz": 5.38}, "S2": {"Vzz_1e21_V_per_m2": -13.0, "asymmetry": 0.47, "isotope": "33S", "quadrupole_coupling_size_MHz": 21.8, "highest_NQR_line_MHz": 11.3}, "S3": {"Vzz_1e21_V_per_m2": -10.6, "asymmetry": 0.41, "isotope": "33S", "quadrupole_coupling_size_MHz": 17.8, "highest_NQR_line_MHz": 9.14}, "S4": {"Vzz_1e21_V_per_m2": -5.03, "asymmetry": 0.59, "isotope": "33S", "quadrupole_coupling_size_MHz": 8.45, "highest_NQR_line_MHz": 4.46}}}, "structure": {"cell": {"a": 4.397, "b": 6.81, "c": 7.212, "alpha": 90.62, "beta": 102.84, "gamma": 109.17}, "sites": [["Bi", "1a", 0, 0, 0], ["Bi", "1a", 0.5052, 0.0419, 0.5118], ["Au", "1a", 0.272, 0.5197, 0.7859], ["Au", "1a", 0.5815, 0.5241, 0.4541], ["S", "1a", 0.1165, 0.2322, 0.335], ["S", "1a", 0.352, 0.8, 0.1942], ["S", "1a", 0.4972, 0.2724, 0.9032], ["S", "1a", 1.0399, 0.7636, 0.6566]], "relaxed_in": "r²SCAN+rVV10", "starting_structure": "a calculated one from the Alexandria database"}, "ground_state": {"method": "r²SCAN+rVV10", "program": "dft", "energy_above_hull_meV_per_atom": 83, "magnetic_order": "none"}, "notes_on_the_results": {"notes": ["The gradients are for atoms at rest. Vzz is the tensor's principal value of largest size. A coupling is the size of eQVzz/h, for the isotope's tabulated quadrupole moment Q (Stone, IAEA, INDC(NDS)-0833, 2021, and for Bi arXiv:2503.19488). A site's number counts its element's sites in the structure's order.", "By Löwdin's projections in the DFT code, Bi1's p orbital along the axis of Vzz holds 0.69 electrons, and the two across it 0.80 each on average; Bi2's p orbital along the axis of Vzz holds 0.85 electrons, and the two across it 0.73 each on average. These counts move charge from anions to cations, so they compare only between sites with like neighbours, and to about 0.03 electron. In our tests an imbalance of under 0.2 electron followed the gradient poorly.", "The gradient at Au1 and Au2 is less sure than the known error says. Those of linear gold(I) were 11 to 38% too small, and those of square-planar gold(III) up to 1.9 mm/s off, most of all where the measured one is near zero.", "Where the asymmetry is near 1, Vzz's sign and axis say little.", "The remaining notes are on the crystal's structure and ground state.", "Another structure of this formula, one built by analogy with a form of AgBiS₂, in space group P3_221, lies 28 meV per atom below the crystal."]}, "run_times": {"this_property": ["r²SCAN+rVV10 single point with electric field gradients (8 atoms, 216 k-points): 94 s on 4 vCPUs (Intel Xeon).", "r²SCAN+rVV10 single point (8 atoms, 216 k-points): 31 s on 16 vCPUs (Intel Xeon).", "Together these used 15 vCPU-minutes."]}}